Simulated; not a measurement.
{"formula": "Mg2SnO4", "space_group": "Pbam", "property": "lattice thermal conductivity", "of": {"temperature_K": 600}, "method": {"name": "the phonons' Boltzmann equation with three-phonon, four-phonon and isotope scattering, and wave-like tunnelling between branches, on forces from r²SCAN", "program": "The DFT code, phono3py 4.13 and FourPhonon 1.3, with our own scripts for the force constants", "known_error": "In our test of r²SCAN near 300 K on 7 crystals with such strongly damped phonons, it was typically a factor of 1.4 from the measured value, and mostly too low."}, "notes": ["The crystal is taken as perfectly ordered, and any mixing of its elements on one kind of site, as in a solid solution, would usually lower the conductivity, and greatly if their masses differ widely.", "The conductivity is a mean over directions, for the perfect lattice as it is at 0 K, whether or not that survives to this temperature.", "The force constants were fitted to the forces in 100 randomly displaced supercells, with Born charges found by perturbation theory with r²SCAN.", "The strongest bonds set the cubic forces' share, which says little of a loosely held atom.", "The carriers' medians are weighted by the heat that each mode carries, and that of the free path needn't be the product of the other two. These medians follow whichever modes still carry the heat, so more scattering can raise them.", "Branches are counted from the lowest at each wavevector.", "The phonons' mesh has 585 wavevectors, and a listed mode's share of the heat is that of all its equivalent wavevectors together. The modes nearest Γ also stand for the longer waves that the mesh misses, so their shares, and those of the lowest frequencies, depend on the mesh.", "Tunnelling between branches is in the conductivity, and is left out of the shares of the heat and of the medians.", "An element's sites are numbered in the order in which the structure lists them.", "Wavevectors q are in the reciprocal axes of the conventional cell.", "The values leave out spin–orbit coupling.", "The remaining notes are on the crystal's structure and ground state.", "The gap in r²SCAN is typically 20 to 30% too narrow, by our tests."], "caution": "Some of these results are doubtful; see the notes after them.", "structure": {"cell": {"a": 5.149, "b": 9.828, "c": 3.069}, "sites": [["Mg", "4g", 0.0191, 0.288, 0], ["Sn", "2b", 0, 0, 0.5], ["O", "4g", 0.2903, 0.5886, 0], ["O", "4h", 0.2196, 0.8243, 0.5]], "relaxed_in": "r²SCAN", "starting_structure": "a calculated one from the Materials Project"}, "values": {"conductivity_W_per_m_K": 5.1, "conductivity_by_axis_W_per_m_K": {"a": 4.5, "b": 4.3, "c": 6.3}, "isotopically_pure_conductivity_W_per_m_K": 5.1, "conductivity_in_100_nm_grains_W_per_m_K": 4.2, "conductivity_by_axis_within_one_100_nm_grain_W_per_m_K": {"a": 3.5, "b": 3.1, "c": 5.8}, "frequency_below_which_heat_is_carried_in_100_nm_grains_cm-1": {"50%": 124, "90%": 382}, "percent_of_heat_by_the_lowest_three_branches_in_100_nm_grains": 48, "lattice_thermal_diffusivity_mm2_per_s": 1.5, "isochoric_heat_capacity_MJ_per_m3_K": 3.45, "heat_carriers": {"median_free_path_nm": 9.7, "median_speed_km_per_s": 4.0, "median_lifetime_ps": 2.4, "percent_of_heat_capacity_that_carries_half_the_heat": 1.2}, "frequency_below_which_heat_is_carried_cm-1": {"50%": 99, "90%": 339}, "percent_of_heat_by_frequency_cm-1": {"0 to 50": 19, "50 to 100": 31, "100 to 150": 16, "150 to 200": 12, "200 to 250": 6, "250 to 300": 4, "300 to 350": 3, "350 to 400": 2, "400 to 450": 2, "450 to 500": 2, "over 500": 3}, "percent_of_heat_by_branch": {"1": 14, "2": 23, "3": 20, "4": 6, "5": 6, "6": 3, "7 to 42": 27}, "modes_that_carry_the_most_heat": [{"branch": 3, "at": "q = (0, 1/5, 0)", "equivalent_wavevectors": 2, "frequency_cm-1": 50, "speed_km_per_s": 7.2, "lifetime_ps": 32, "percent_of_heat": 5.7}, {"branch": 2, "at": "q = (1/9, 1/5, 0)", "equivalent_wavevectors": 4, "frequency_cm-1": 45, "speed_km_per_s": 4.3, "lifetime_ps": 35, "percent_of_heat": 4.2}, {"branch": 3, "at": "q = (1/9, 0, 0)", "equivalent_wavevectors": 2, "frequency_cm-1": 55, "speed_km_per_s": 7.3, "lifetime_ps": 15, "percent_of_heat": 3.1}, {"branch": 2, "at": "q = (1/9, 0, 1/13)", "equivalent_wavevectors": 4, "frequency_cm-1": 55, "speed_km_per_s": 5.2, "lifetime_ps": 14, "percent_of_heat": 2.7}, {"branch": 2, "at": "q = (1/9, 1/5, 1/13)", "equivalent_wavevectors": 8, "frequency_cm-1": 64, "speed_km_per_s": 4.8, "lifetime_ps": 7.5, "percent_of_heat": 2.1}, {"branch": 3, "at": "q = (1/9, 1/5, 0)", "equivalent_wavevectors": 4, "frequency_cm-1": 74, "speed_km_per_s": 7.1, "lifetime_ps": 6.1, "percent_of_heat": 1.9}, {"branch": 2, "at": "q = (0, 1/5, 0)", "equivalent_wavevectors": 2, "frequency_cm-1": 31, "speed_km_per_s": 4.6, "lifetime_ps": 20, "percent_of_heat": 1.4}, {"branch": 3, "at": "q = (1/9, 1/5, 1/13)", "equivalent_wavevectors": 8, "frequency_cm-1": 92, "speed_km_per_s": 6.8, "lifetime_ps": 2.4, "percent_of_heat": 1.3}], "heat_capacity_weighted_anharmonic_linewidth_percent_of_frequency": 4.5, "cubic_forces_at_classical_thermal_displacements_percent_of_harmonic": 21, "four_phonon_percent_of_heat_carrying_phonons_scattering": 12, "tunnelling_percent_of_conductivity": 14}, "ground_state": {"method": "r²SCAN", "program": "dft", "energy_above_hull_meV_per_atom": 43, "magnetic_order": "none"}, "notes_on_the_results": {"notes": ["The conductivity would be 14% higher without four-phonon scattering, and 1% lower in the relaxation-time approximation.", "Our own correction for the longest sound waves, which phono3py's mesh samples poorly, gives 11% of the conductivity.", "The grains' walls are taken to scatter every phonon. The conductivity in grains includes 0.69 W/(m K) of tunnelling, which was calculated again with the walls' scattering added to the modes' widths. The values by axis within one grain include tunnelling.", "Tunnelling isn't calculated again for the mean values without four-phonon scattering and with one isotope of each element, but is held at 0.69 W/(m K).", "By the fitted force constants, the lowest optical mode at Γ is 111 cm⁻¹, moving the atoms mostly along c, with 46% of its kinetic energy on Sn, 34% on Mg and 20% on O (12% on O2); and the lowest mode of the waves that double the cell, at q = (0, 1/2, 0), is 74 cm⁻¹, moving the atoms mostly along c, with 55% of its kinetic energy on Sn, 24% on O (12% on O1 and 12% on O2) and 21% on Mg. A mode can be low because its atoms are heavy, so these shares needn't show which atom is held most loosely.", "At 600 K its phonons are strongly damped. Heat then also shifts their frequencies, which is left out, and can change the value by a third or more.", "A separate calculation of its harmonic spectrum, by frozen waves, found no imaginary mode at its own wavevectors.", "The remaining notes are on the crystal's structure and ground state.", "The crystal's relaxation moved far from the starting structure.", "The crystal lies 43 meV per atom above another structure of this formula, one from Alexandria in space group P4_122."]}, "run_times": {"this_property": ["Drawing of randomly displaced supercells: 2 s on 4 vCPUs (Intel Xeon).", "r²SCAN single point, 66 runs: from 6 s (56 atoms, 2×2×2 k-mesh) to 15 s (70 atoms, 12 k-points) on 16 vCPUs (AMD EPYC), summing to 10 min.", "r²SCAN single point, 38 runs: from 12 s (42 atoms, 8 k-points) to 19 s (70 atoms, 4 k-points) on 4 vCPUs (AMD EPYC), summing to 9.8 min.", "r²SCAN DFPT permittivity and Born charges with their ground state (14 atoms, 64 k-points, further k-points of its own for the field's response): 10 s on 16 vCPUs (AMD EPYC).", "phono3py and FourPhonon, phonon Boltzmann transport with three-phonon scattering and randomly sampled four-phonon processes, after a fit of force constants to given forces (14 atoms, 585 three-phonon q-points): 3.5 min on 16 vCPUs (AMD EPYC).", "Together these used 4.4 vCPU-hours."]}}